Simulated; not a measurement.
{"material": "amorphous Ge₃₂As₂₄Te₄₄", "family": "selector and phase-change alloys", "design": {"base": "Te", "second": "As", "second_percent": 24, "third": "Ge", "third_percent": 32, "fourth": null, "fourth_percent": 0}, "nominal_atomic_percent": {"As": 24.0, "Ge": 32.0, "Te": 44.0}, "method": "One cell of this glass, which learned potentials quenched from the melt and DFT then relaxed. One cell's values scatter about the glass's. The melts were cooled under a load, which was chosen to bring six trial glasses near their measured densities. So fast a quench leaves more disorder than a real glass has, and the composition may really crystallise or unmix. VASP then calculated the cells in r²SCAN+rVV10 at one k-point, without spin. A learned potential proposes how the ions follow a strain or a field, and directions in which it slides are pinned. That can leave one cell's modulus a fifth too high. The moduli are Voigt's averages, an upper bound. Neighbours are counted within 0.4 Å of the sum of their covalent radii but not across four-membered rings, and their means are over the atoms. The mean bond length averages each kind of bond's median. The formation energy is from the elements' crystals and molecules, with no correction. The electrons' responses are plain r²SCAN's. The spectrum is of independent electrons on a finer mesh, with the empty bands raised by HSE06's shift. Tauc's line is fitted where α is 100,000 to 400,000 per cm. The index is at 1550 nm, from that spectrum alone. The index leaves out the defects' absorption, below the Tauc gap or under 0.25 eV in r²SCAN. A nearly gapless cell's index can be a fifth from the others'.", "check_against_measurements": {"summary": "Against measurements on chalcogenide films and glasses, this method's mean error, and its root-mean-square error in a change, were: density 3% low and 4% (32 cases, and 1 with no value); Young's modulus 14% low and 20% (32 cases); index 7% high and 11% (18 cases); dielectric constant κ 4% high and 24% (8 cases, and 2 with no value); Tauc gap 22% low and 29% (27 cases). Over amorphous materials of all sorts, they were 1% high and 2% for 50 bond lengths, and 1% high and 13% for 53 coordination numbers. Between like materials the Tauc gap did no better than predicting no change. There were too few cases to judge dielectric constant κ. No formation energy or thermal conductivity was compared.", "properties": {"density": {"bar": "met", "least_change_taken_as_resolved": "10%"}, "Young's modulus": {"bar": "missed, with an error in a change of 20%, against a bar of 13% and 44% for predicting no change", "least_change_taken_as_resolved": "22%"}, "refractive index": {"bar": "missed, with an error in a change of 11%, against a bar of 3.5% and 22% for predicting no change", "least_change_taken_as_resolved": "13%"}, "mean bond length": {"bar": "missed, with an error in a change of 2.7% among films, against a bar of 2% and 22% for predicting no change", "least_change_taken_as_resolved": "4%"}, "mean coordination number": {"bar": "missed, with an error in a change of 13% (15% among films), against a bar of 10% and 69% for predicting no change", "least_change_taken_as_resolved": "17%"}}, "failed": {"Tauc gap, between like materials": "an error in a change of 29%, against a bar of 9% and 24% for predicting no change"}}, "atoms_in_the_cell": {"As": 24, "Ge": 32, "Te": 44}, "density_g_per_cm3": 5.231, "youngs_modulus_gpa": 24.127, "mean_coordination": 2.84, "mean_bond_length_angstrom": 2.617, "formation_energy_ev_per_atom": 0.077, "static_dielectric_constant": 19.558, "refractive_index": 4.29, "tauc_gap_ev": 0.589, "bulk_modulus_gpa": 19.349, "shear_modulus_gpa": 9.336, "electronic_dielectric_constant": 13.993, "hse06_gap_between_levels_at_gamma_ev": 0.728, "failures": [], "structure_from_the_learned_potential": {"cubic_cell_side_angstrom": 14.504, "positions_angstrom": {"As": [[4.867, 9.261, 8.174], [7.883, 10.341, 9.288], [8.475, 10.712, 1.63], [6.803, 4.797, 6.052], [10.25, 13.874, 3.769], [6.233, 3.957, 0.489], [2.002, 14.208, 7.685], [7.104, 3.825, 8.288], [11.303, 9.996, 4.356], [10.923, 12.755, 9.361], [12.918, 0.076, 7.302], [2.461, 9.049, 8.45], [9.835, 2.324, 14.463], [9.624, 0.29, 9.924], [10.435, 9.309, 2.088], [9.934, 11.874, 5.153], [7.487, 5.064, 13.127], [0.15, 0.621, 9.046], [5.234, 7.611, 11.05], [4.918, 8.7, 5.728], [8.484, 2.922, 12.45], [10.185, 3.68, 10.866], [0.987, 5.849, 3.161], [14.339, 0.286, 5.201]], "Ge": [[5.497, 5.259, 11.668], [3.287, 1.926, 7.572], [7.921, 11.01, 3.994], [3.098, 7.866, 12.307], [4.829, 11.677, 7.746], [3.792, 3.604, 2.165], [14.098, 7.106, 14.33], [12.713, 13.818, 3.542], [9.367, 13.039, 1.546], [1.461, 4.597, 11.047], [1.703, 10.432, 6.557], [11.753, 9.017, 10.004], [4.789, 6.202, 6.088], [9.813, 4.404, 4.701], [5.027, 4.163, 9.524], [12.198, 10.666, 1.005], [5.51, 11.004, 11.917], [13.613, 2.695, 4.993], [10.33, 5.65, 7.904], [4.754, 11.741, 1.794], [1.998, 9.405, 2.259], [12.585, 2.488, 7.151], [9.373, 11.526, 10.836], [13.87, 10.615, 9.754], [12.027, 4.978, 11.804], [11.732, 4.935, 1.278], [8.31, 0.344, 0.05], [1.421, 1.24, 2.223], [1.877, 10.83, 10.059], [8.337, 3.496, 1.556], [0.866, 13.042, 14.48], [5.922, 2.686, 5.073]], "Te": [[2.164, 12.245, 2.336], [3.481, 6.818, 0.171], [13.46, 11.261, 3.361], [3.833, 2.031, 10.28], [12.425, 6.335, 9.504], [10.008, 9.357, 8.012], [11.692, 2.838, 3.323], [3.524, 12.069, 5.536], [2.86, 10.478, 12.548], [13.586, 0.291, 1.26], [8.157, 13.735, 11.966], [4.754, 9.213, 2.206], [1.482, 8.55, 4.813], [1.068, 3.851, 1.452], [9.308, 5.815, 2.214], [3.433, 13.052, 9.619], [3.34, 5.705, 8.234], [8.043, 6.323, 8.997], [13.051, 6.928, 2.576], [0.138, 3.28, 8.54], [6.232, 12.987, 3.634], [10.106, 3.014, 7.436], [6.555, 8.781, 12.946], [11.243, 12.709, 14.272], [10.336, 9.517, 12.168], [0.749, 7.257, 11.374], [7.54, 8.786, 5.354], [3.386, 4.462, 13.092], [5.684, 12.629, 14.034], [3.659, 1.764, 4.094], [7.294, 12.482, 7.869], [0.745, 4.639, 5.457], [4.23, 5.877, 3.531], [13.795, 11.228, 7.179], [11.238, 6.577, 5.697], [11.614, 1.507, 11.093], [2.247, 0.846, 14.214], [11.483, 6.783, 13.539], [14.038, 9.787, 13.966], [8.003, 1.938, 3.64], [5.844, 1.395, 14.478], [14.007, 3.502, 12.586], [12.995, 12.763, 10.968], [5.938, 1.086, 7.136]]}}, "structure_relaxed_by_dft": {"cubic_cell_side_angstrom": 14.566, "positions_angstrom": {"As": [[4.819, 9.256, 8.234], [7.918, 10.349, 9.512], [8.427, 10.837, 1.585], [6.929, 4.864, 6.082], [10.255, 13.922, 3.801], [6.272, 4.012, 0.505], [2.017, 14.131, 7.736], [7.28, 3.972, 8.338], [11.257, 9.987, 4.24], [10.94, 12.793, 9.544], [13.002, 0.002, 7.308], [2.378, 9.067, 8.437], [9.865, 2.315, 14.53], [9.627, 0.299, 9.967], [10.382, 9.399, 1.93], [9.915, 11.893, 5.132], [7.574, 5.103, 13.209], [0.171, 0.532, 9.059], [5.381, 7.64, 11.087], [4.905, 8.755, 5.77], [8.524, 2.95, 12.526], [10.188, 3.686, 10.884], [0.916, 5.952, 3.145], [14.355, 0.236, 5.198]], "Ge": [[5.609, 5.276, 11.708], [3.381, 1.783, 7.668], [7.868, 11.089, 3.974], [3.135, 7.789, 12.226], [4.849, 11.668, 7.797], [3.83, 3.634, 2.212], [14.213, 7.208, 14.295], [12.736, 13.853, 3.539], [9.391, 13.138, 1.561], [1.481, 4.441, 11.051], [1.634, 10.494, 6.566], [11.729, 8.826, 10.663], [4.885, 6.238, 6.098], [9.88, 4.524, 4.689], [5.162, 4.175, 9.547], [12.182, 10.751, 0.881], [5.468, 10.988, 11.983], [13.664, 2.714, 5.011], [10.496, 5.623, 7.921], [4.739, 11.823, 1.761], [1.984, 9.505, 2.245], [12.695, 2.442, 7.204], [9.319, 11.685, 11.053], [13.779, 10.602, 9.894], [12.174, 4.948, 11.649], [11.832, 5.008, 1.173], [8.309, 0.385, 0.1], [1.4, 1.328, 2.345], [1.752, 10.779, 10.1], [8.379, 3.505, 1.591], [0.919, 13.208, 14.541], [5.989, 2.727, 5.173]], "Te": [[2.183, 12.358, 2.363], [3.519, 6.81, 0.061], [13.41, 11.252, 3.321], [4.094, 1.987, 10.361], [12.73, 6.012, 9.266], [10.174, 9.451, 8.474], [11.764, 2.939, 3.303], [3.539, 12.12, 5.589], [2.783, 10.385, 12.553], [13.667, 0.329, 1.277], [8.094, 13.953, 11.998], [4.743, 9.279, 2.171], [1.493, 8.604, 4.813], [1.06, 3.94, 1.482], [9.377, 5.85, 2.139], [3.302, 12.956, 9.704], [3.405, 5.561, 8.163], [8.217, 6.416, 9.019], [13.087, 7.024, 2.486], [0.323, 3.167, 8.47], [6.219, 13.125, 3.6], [10.179, 3.013, 7.3], [6.477, 8.799, 13.117], [11.296, 12.937, 14.367], [10.189, 9.853, 12.615], [0.757, 7.126, 11.379], [7.535, 8.916, 5.424], [3.481, 4.429, 13.105], [5.469, 12.765, 14.005], [3.686, 1.877, 4.231], [7.318, 12.443, 7.985], [0.725, 4.717, 5.436], [4.407, 5.93, 3.504], [13.749, 11.128, 7.21], [11.232, 6.699, 5.7], [11.656, 1.517, 11.034], [2.259, 0.981, 14.361], [11.639, 6.834, 13.371], [14.096, 9.931, 13.942], [8.062, 1.954, 3.692], [5.857, 1.438, 14.559], [14.044, 3.408, 12.609], [13.046, 12.854, 11.12], [6.078, 1.091, 7.205]]}}, "run_times": ["melt and quench on a learned NEP in LAMMPS, and an anneal on PET-MAD-S 1.6, 6 runs (100 atoms): 793 to 1,106 s each on 4 vCPUs (AMD EPYC, Intel Xeon).", "r²SCAN+rVV10 relaxation in VASP, 6 runs (100 atoms): 591 to 1,660 s each on 16 vCPUs (AMD EPYC, Intel Xeon).", "r²SCAN response to a field in VASP, 3 runs (100 atoms): 2,751 to 4,836 s each on 16 vCPUs (AMD EPYC).", "r²SCAN+rVV10 force constants in VASP, 3 runs (100 atoms): 465 to 776 s each on 16 vCPUs (AMD EPYC, Intel Xeon).", "r²SCAN+rVV10 elastic constants in VASP, 6 runs (100 atoms): 606 to 1,729 s each on 16 vCPUs (AMD EPYC, Intel Xeon).", "HSE06 levels in VASP, 4 runs (100 atoms): 174 to 189 s each on 16 vCPUs (AMD EPYC, Intel Xeon).", "r²SCAN optical spectrum in VASP, 4 runs (100 atoms): 424 to 620 s each on 16 vCPUs (AMD EPYC).", "r²SCAN response to a field in VASP, with no result: 94 s on 16 vCPUs (AMD EPYC)."]}